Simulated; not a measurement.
{"formula": "TaCoIrZn", "space_group": "F-43m", "property": "magnetic ground state among collinear orders", "method": {"name": "r²SCAN", "program": "dft", "known_error": "On metals of V to Ni other than oxides and halides in our tests, it told rightly whether a magnet has a net moment or is an antiferromagnet in 82 of 96, made strong magnets' net moments 14% too large on average, and gave moments to 13 of 22 that have no magnetic order. Its competing phases and elements may have used any of our builds. Put on one zero, their energies agreed within 0.13 meV per atom in nine of ten, but about one magnetic run in fifty ended in another state."}, "notes": ["The moments are spins alone, and a site's is that within a sphere whose radius is about 0.4 of its atom's shortest bond.", "The values with spin–orbit coupling rest on a further run, with no atom moved and the spins started along c. All the others leave it out.", "Plain r²SCAN's moments in the antiferromagnetic metals that we tested were about right where the measured ones are large, but 1 to 2 μB too high where those are about 2 μB or less. Plain r²SCAN also gives moments, small or large, to many metals that have no magnetic order."], "caution": "Some of these results are doubtful; see the notes after them.", "values": {"magnetic_order": "antiferromagnetic", "kind_of_order_is_decided_in_this_method": true, "net_moment_μB_per_formula_unit": 0.0, "site_moments_μB": {"Co": [1.52, -1.52], "Ir": [0.11, -0.11]}, "with_spin_orbit": {"sizes_of_spin_moments_μB": {"Co": 1.52}}, "without_it_on_the_same_k_points": {"sizes_of_spin_moments_μB": {"Co": 1.52}}, "list_of_orders": [{"order": "the ground state's order (spins opposed in 2/3 of the Co–Co pairs at 4.30 Å and none at 6.08 Å)", "energy_meV_per_magnetic_atom": -47}, {"order": "parallel spins", "energy_meV_per_magnetic_atom": 0}, {"order": "spins opposed in 2/3 of the Co–Co pairs at 4.30 Å and 1/3 at 6.08 Å", "energy_meV_per_magnetic_atom": 17.4}, {"order": "spins opposed in half of the Co–Co pairs at 4.30 Å and all at 6.08 Å", "energy_meV_per_magnetic_atom": 211}]}, "structure": {"cell": {"a": 6.087}, "sites": [["Ta", "4a", 0, 0, 0], ["Co", "4c", 0.25, 0.25, 0.25], ["Ir", "4d", 0.75, 0.75, 0.75], ["Zn", "4b", 0.5, 0.5, 0.5]], "relaxed_in": "r²SCAN", "starting_structure": "a calculated one from the Open Quantum Materials Database"}, "ground_state": {"method": "r²SCAN", "program": "dft", "energy_above_hull_meV_per_atom": 0}, "notes_on_the_results": {"notes": ["By their coarse meshes of k-points, the list's energies can be several meV off.", "Spins are opposed in 2/3 of the Co–Co pairs at 4.30 Å and in none at 6.09 Å. The spins form alternating (100) layers, 3.0 Å apart.", "This is the lowest state found from five collinear starts. The list's distances and energies, per Co, are from rougher runs with fewer k-points, on the structure relaxed from parallel spins. With the two compared states relaxed and with the full k-points, this state lies 51 meV per Co below parallel spins. The list leaves out the state without moments, which lies at +406.", "In its magnetic order, a distortion strains the crystal by up to 0.3%, which is averaged out in the structure that is given."]}}